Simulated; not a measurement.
{"formula": "CaPdAlGe2", "space_group": "I-4m2", "property": "Bader charges", "method": {"name": "r²SCAN, with Bader's analysis of the density", "program": "our DFT code", "known_error": "In our tests on over 100 crystals, our DFT code's and VASP's mean charges of an element differed by 0.01 e in the median, and by about 0.3 e at most, in perchlorates, where our DFT code's match a calculation with all the electrons."}, "notes": ["A Bader charge is not an oxidation state: in a salt it's usually smaller, and in an alloy it also counts how the atoms share the space.", "Our own script averages the atoms' charges, and gives any maximum of the density on a bond between two like atoms of a non-metal or metalloid to those atoms.", "Electrons between the atoms, as in an electride, count as an atom's unless the density has a maximum there."], "structure": {"cell": {"a": 4.144, "c": 10.895}, "sites": [["Ca", "2a", 0, 0, 0], ["Pd", "2c", 0, 0.5, 0.25], ["Al", "2d", 0, 0.5, 0.75], ["Ge", "4e", 0, 0, 0.3869]], "relaxed_in": "r²SCAN", "starting_structure": "a calculated one from the Alexandria database"}, "values": {"mean_charges_e": {"Ca": 1.39, "Pd": -0.81, "Al": 1.76, "Ge": -1.17}, "mean_basin_volumes_Å3": {"Ca": 13.8, "Pd": 21.7, "Al": 8.4, "Ge": 24.8}}, "ground_state": {"method": "r²SCAN", "program": "our DFT code", "energy_above_hull_meV_per_atom": 89, "magnetic_order": "none"}, "run_times": {"this_property": ["Our DFT code, r²SCAN single point with Bader charges (5 atoms, 864 k-points): 20 s on 4 vCPUs (Intel Xeon)."]}}